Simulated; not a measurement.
{"formula": "Ba2GaSi3", "space_group": "Fmmm", "property": "electric field gradients and quadrupole couplings", "method": {"name": "r²SCAN", "program": "dft", "known_error": "In our tests on 74 crystals, 83 quadrupole couplings of various elements lay typically 10% from the measured ones, and within 25% four times in five, though small ones can be far off."}, "notes": ["The gradients are for atoms at rest. Vzz is the tensor's principal value of largest size. A coupling is the size of eQVzz/h, for the isotope's tabulated quadrupole moment Q (Stone, IAEA, INDC(NDS)-0833, 2021). A site's number counts its element's sites in the structure's order."], "caution": "Some of these results are doubtful; see the notes after them.", "structure": {"cell": {"a": 8.322, "b": 10.302, "c": 14.416}, "sites": [["Ba", "8f", 0.25, 0.25, 0.25], ["Ba", "8h", 0, 0.247, 0], ["Ga", "8i", 0, 0, 0.3335], ["Si", "8i", 0, 0, 0.1647], ["Si", "16n", 0.247, 0, 0.0823]], "relaxed_in": "r²SCAN", "starting_structure": "a calculated one from the Alexandria database"}, "values": {"sites": {"Ba1": {"Vzz_1e21_V_per_m2": -1.88, "asymmetry": 0.87, "isotope": "137Ba", "quadrupole_coupling_size_MHz": 10.7, "highest_NQR_line_MHz": 6.01}, "Ba2": {"Vzz_1e21_V_per_m2": -2.99, "asymmetry": 0.56, "isotope": "137Ba", "quadrupole_coupling_size_MHz": 17.1, "highest_NQR_line_MHz": 8.98}, "Ga": {"Vzz_1e21_V_per_m2": -1.34, "asymmetry": 0.13, "Vzz_axis": "along b", "isotope": "69Ga", "quadrupole_coupling_size_MHz": 5.56, "highest_NQR_line_MHz": 2.79}, "Si1": {"Vzz_1e21_V_per_m2": -2.66, "asymmetry": 0.3}, "Si2": {"Vzz_1e21_V_per_m2": -2.85, "asymmetry": 0.29}}}, "ground_state": {"method": "r²SCAN", "program": "dft", "energy_above_hull_meV_per_atom": 20, "magnetic_order": "none"}, "notes_on_the_results": {"notes": ["At Ga, a coarser mesh of k-points changes the gradient by 7%.", "By Löwdin's projections, Ga's p orbital along the axis of Vzz holds 0.86 electrons, and the two across it 0.72 each on average. These counts move charge from anions to cations, so they compare only between sites with like neighbours, and to about 0.03 electron. In our tests an imbalance of under 0.2 electron followed the gradient poorly.", "At Ba1, Ba2, Si1 and Si2, a coarser mesh of k-points may change the gradient by up to a quarter, or by 0.04 × 10²¹ V/m² where it is small.", "Where the asymmetry is near 1, Vzz's sign and axis say little."]}, "run_times": {"this_property": ["r²SCAN single point with electric field gradients, 2 runs (12 atoms): 8 s (288 k-points) and 14 s (720 k-points) on 16 vCPUs (AMD EPYC).", "r²SCAN single point (12 atoms, 288 k-points): 10 s on 16 vCPUs (AMD EPYC).", "Together these used 8.5 vCPU-minutes."]}}